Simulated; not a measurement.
{"formula": "CsGdTe2", "space_group": "R-3m", "property": "band gap", "method": {"name": "HSE06, without phonons or spin–orbit coupling, but for the values that name the coupling", "program": "dft", "known_error": "In our tests on 150 semiconductors to which it gave 1 to 4 eV, HSE06 missed the measured gap by 0.3 eV on average, and was up to about 1 eV too narrow in ionic ones."}, "notes": ["Whether the gap is direct is judged in the zone of the magnetic cell, which is twice as large as the crystal's primitive cell and folds its bands.", "That is with the moments along c, and is only an estimate, since a magnet's band edges may be other states in the two methods.", "The remaining notes are on the crystal's structure and ground state.", "r²SCAN+rVV10 can choose the wrong magnetic order, or give one to a crystal that really has none."], "values": {"band_gap_eV": 1.93, "gap_type": "indirect", "least_direct_gap_eV": 2.04, "band_gap_with_spin_orbit_eV": 1.66}, "structure": {"cell": {"a": 4.541, "c": 26.573}, "sites": [["Cs", "3a", 0, 0, 0], ["Gd", "3b", 0, 0, 0.5], ["Te", "6c", 0, 0, 0.2309]], "relaxed_in": "r²SCAN+rVV10", "starting_structure": "a calculated one from the Alexandria database"}, "ground_state": {"method": "r²SCAN+rVV10", "program": "dft", "energy_above_hull_meV_per_atom": 0, "band_gap_eV": 1.59, "band_gap_with_spin_orbit_eV": 1.32, "magnetic_order": "antiferromagnetic"}, "notes_on_the_results": {"notes": ["The gap with spin–orbit coupling is HSE06's, less the 0.27 eV that the coupling takes from the gap in r²SCAN+rVV10 on this structure."]}, "run_times": {"this_property": ["HSE06 single point with band energies (8 atoms, 25 k-points, bands at 7 k-points, spin-polarised): 34 s on 16 vCPUs (AMD EPYC).", "PBEsol+U single point (8 atoms, 10 k-points, spin-polarised): 10 s on 4 vCPUs (Intel Xeon).", "HSE06 single point (8 atoms, 25 k-points, spin-polarised): 12 s on 16 vCPUs (AMD EPYC).", "Together these used 13 vCPU-minutes."]}}